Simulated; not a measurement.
{"formula": "NbRhIrZn", "space_group": "I-4m2", "property": "optical response and colour of a metal", "method": {"name": "r²SCAN", "program": "dft", "known_error": "In our tests on 21 metals, its reflectance near 633 nm missed the measured one by 4 percentage points in the median, but by 19 to 28 in copper, TiN and AuAl₂, and in an earlier test by 38 in VN."}, "notes": ["The spectrum is that of independent particles, without local fields or spin–orbit coupling. The free electrons' damping isn't calculated, but taken as 0.1 eV. The transitions between bands are smeared by 0.1 eV, and their lifetimes, which would smooth peaks and dips, are left out.", "A reflectance is a flat surface's at normal incidence, and the colour is that of its mirror reflection in daylight. They and ε are means over polarisations. The film is free-standing and has that mean ε, and the sunlight is AM1.5G. The sphere is far smaller than the wavelength, and a value for a range is a mean over photon energy. The dip is the lowest clear local minimum from 390 to 750 nm, and its place is only rough.", "The lowest plasmon is taken as the first energy at which ε₁ rises through zero with an ε₂ under 2, or under 5 if that zero is sharp. The strongest peak of energy loss can lie far higher. Over 8 eV ε₁ often grazes zero, so the plasmon can be many eV wide, and another zero could have counted. Its energy hasn't been tested against measurement."], "values": {"unscreened_plasma_energy_of_free_electrons_eV": 5.14, "least_unscreened_plasma_energy_over_polarisations_eV": 3.06, "polarisation_of_plasmon_and_onset": "along c", "lowest_plasmon_eV": 14.19, "interband_onset_eV": null, "reflectance_percent": {"450 nm": 54, "550 nm": 53, "633 nm": 54, "650 nm": 55}, "permittivity_at_633_nm": {"ε1": 13, "ε2": 28}, "dip_in_reflectance": {"wavelength_nm": 580, "reflectance_percent": 53}, "interband_ε2": {"0.5 eV": 12, "0.75 eV": 15, "1 eV": 16, "1.25 eV": 18, "1.5 eV": 20, "2 eV": 27, "3 eV": 32, "5 eV": 11}, "colour_CIELAB": {"L*": 78, "a*": 0, "b*": -1, "C*": 1}, "sunlight_absorbed_by_an_opaque_piece_percent": 43, "daylight_through_a_10_nm_film_percent": 15, "width_of_hyperbolic_range_eV": 0.7, "absorption_of_a_small_sphere_in_water_um2_per_um3": {"400 to 700 nm": 7.9, "700 to 1350 nm": 3.8}, "mean_interband_ε2_from_800_to_2500_nm": 16}, "structure": {"cell": {"a": 4.081, "c": 7.064}, "sites": [["Nb", "2a", 0, 0, 0], ["Rh", "2c", 0, 0.5, 0.25], ["Ir", "2d", 0, 0.5, 0.75], ["Zn", "2b", 0, 0, 0.5]], "relaxed_in": "r²SCAN", "starting_structure": "a calculated one from the Alexandria database"}, "ground_state": {"method": "r²SCAN", "program": "dft", "energy_above_hull_meV_per_atom": 0, "magnetic_order": "none"}, "notes_on_the_results": {"notes": ["The free electrons' plasma energy is 5.14 eV (3.1 across c and 7.8 along c). The plasmon is given for light polarised along c, where the crystal conducts best. That polarisation's ε₁ first rises through zero at 1.62 eV, but with an ε₂ of 14 that is too damped to count as a plasmon. The lowest zero that is sharp, or has little loss, is the plasmon at 14.19 eV.", "Up to 8 eV, the mean ε₂ of the transitions between bands has a local peak of 33 at 3.0 eV. For light polarised along c, the ε₂ of the transitions between bands is already over 1 at 0.3 eV, the lowest energy that is looked at, so no onset is given. A clear window, in which it stays under 1 just above the plasmon, is looked for only where the plasmon lies under 5 eV.", "At 633 nm, depending on the polarisation, it reflects 57% across c and 48% along c, a contrast of 10 points by the unrounded values.", "The absorption of a small sphere of it in water has no strong, clear peak between 0.5 and 5 eV, but rises to 44 μm² per μm³ by 5 eV. The sphere's plasmon needs ε₁ near −3.5 and a small ε₂.", "From 0.64 eV to 1.34 eV the crystal is hyperbolic: ε₁ is negative for one polarisation and positive for another, and in both larger in size than ε₂. The loss matters least at 0.85 eV, where ε is 25 + 18i across c and −63 + 22i along c. Its lower end is set by the positive ε₁, and just beyond it ε is 15 + 15i across c. Its upper end is set by the negative ε₁, and just beyond it ε is −12 + 12i along c."]}, "run_times": {"this_property": ["r²SCAN single point with independent-particle optics (4 atoms, 972 k-points, 486-point k-mesh for the optics, 64 bands, k·p interpolation between the k-points): 60 s on 4 vCPUs (AMD EPYC)."]}}